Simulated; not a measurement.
{"formula": "Pd7AlP2Te2", "space_group": "I4/mmm", "property": "electric field gradients and quadrupole couplings", "method": {"name": "r²SCAN", "program": "dft", "known_error": "In our tests on 74 crystals, 83 quadrupole couplings of various elements lay typically 10% from the measured ones, and within 25% four times in five, though small ones can be far off."}, "notes": ["Spin–orbit coupling is left out, which can move the gradients at and beside Te. In our tests it moved some heavy elements' by next to nothing, and Bi's in Bi₂Se₃ by over half."], "caution": "Some of these results are doubtful; see the notes after them.", "structure": {"cell": {"a": 3.905, "c": 28.307}, "sites": [["Pd", "2a", 0, 0, 0], ["Pd", "4e", 0, 0, 0.1969], ["Pd", "8g", 0, 0.5, 0.0696], ["Al", "2b", 0, 0, 0.5], ["P", "4e", 0, 0, 0.1153], ["Te", "4e", 0, 0, 0.2934]], "relaxed_in": "r²SCAN", "starting_structure": "a calculated one from the Alexandria database"}, "values": {"sites": null}, "ground_state": {"method": "r²SCAN", "program": "dft", "energy_above_hull_meV_per_atom": 52, "magnetic_order": "none"}, "notes_on_the_results": {"notes": ["The gradients are for atoms at rest. Vzz is the tensor's principal value of largest size, in 10²¹ V/m², and η its asymmetry. C_Q is the size of eQVzz/h, for ²⁷Al, which has spin 5/2 and Q = +146.6 mb (Stone, IAEA, INDC(NDS)-0833, 2021). A site's number counts its element's sites in the structure's order. None is given as a value, since a gradient at Al didn't settle.", "The gradient at Al didn't settle, since its Vzz of about −0.15 changes by 0.04 on a coarser mesh of k-points.", "Vzz at other sites: Pd1 −6.46, Pd2 −4.44, Pd3 −2.18, P −3.45, Te −18.5. Vzz at Pd is unsure, since it's what is left of large parts that cancel, on which our codes have disagreed.", "At another element's site that isn't called unsure, a coarser mesh of k-points may change the gradient by up to a quarter, or by 0.04 × 10²¹ V/m² where it is small."]}, "run_times": {"this_property": ["r²SCAN single point with electric field gradients (12 atoms, 1,024 k-points): 15 s on 16 vCPUs (Intel Xeon).", "r²SCAN single point with electric field gradients (12 atoms, 400 k-points): 36 s on 4 vCPUs (Intel Xeon).", "Together these used 6.4 vCPU-minutes."]}}